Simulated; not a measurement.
{"formula": "BiAlO3", "space_group": "I4/mcm", "property": "band gap", "method": {"name": "HSE06, without phonons or spin–orbit coupling, but for the values that name the coupling", "program": "dft", "known_error": "In our tests on 56 compounds of Tl, Pb or Bi, HSE06 without spin–orbit coupling missed the measured gap by 0.5 eV on average, and was usually too wide."}, "notes": ["HSE06's band edges were sought on its k-mesh, at points where the ground state's bands lie at or near their edges, and where its own levels pointed to a narrower gap. So a place that symmetry doesn't fix is usually taken from those bands, and is only rough.", "The change that spin–orbit coupling makes to the gap is from HSE06 made self-consistent with it.", "In our tests on 16 gaps under 4 eV, HSE06 with the coupling was 0.2 eV narrower than measured on average, and it can be 1 eV narrower in an ionic crystal.", "Coordinates of k are in the reciprocal axes of the conventional cell."], "caution": "The crystal's structure or ground state is in some doubt; see the notes after the results.", "values": {"band_gap_eV": 2.65, "gap_type": "indirect", "valence_top_at": "near k = (0, 0, 0.8)", "conduction_bottom_at": "zone-boundary point k = (0.5, 0.5, 0)", "least_direct_gap_eV": 2.71, "least_direct_gap_at": "zone-boundary point k = (0.5, 0.5, 0)", "band_gap_with_spin_orbit_eV": 2.19, "least_direct_gap_with_spin_orbit_eV": 2.23}, "structure": {"cell": {"a": 5.301, "c": 7.617}, "sites": [["Bi", "4b", 0, 0.5, 0.25], ["Al", "4c", 0, 0, 0], ["O", "4a", 0, 0, 0.25], ["O", "8h", 0.2045, 0.7045, 0]], "relaxed_in": "r²SCAN", "starting_structure": "a calculated one from the Open Quantum Materials Database"}, "ground_state": {"method": "r²SCAN", "program": "dft", "energy_above_hull_meV_per_atom": 93, "band_gap_eV": 2.05, "band_gap_with_spin_orbit_eV": 1.61, "magnetic_order": "none"}, "notes_on_the_results": {"notes": ["The remaining notes are on the crystal's structure and ground state.", "Another structure of this formula, one built by analogy with a form of BiGaO₃, in space group Pcca, lies 46 meV per atom below the crystal.", "Another structure of this formula, a measured one (COD 4002369) in space group R3c, lies 39 meV per atom below the crystal."]}, "run_times": {"this_property": ["HSE06 single point with band energies, 2 runs (10 atoms): 9 s (5×5×5 k-mesh, bands at 7 k-points) and 10 s (75 k-points, bands at 2 k-points) on 16 vCPUs.", "HSE06+SOC single point with band energies (10 atoms, 75 k-points, bands at 2 k-points): 22 s on 16 vCPUs (AMD EPYC).", "Together these used 11 vCPU-minutes."]}}